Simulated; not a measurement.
{"formula": "MnCO3", "space_group": "Pnma", "property": "relaxed structure and formation energy", "method": {"name": "r²SCAN+U (U = 1.7 eV on Mn)", "program": "dft", "known_error": "On oxides and halides with a U in our tests, it missed measured formation enthalpies by 0.03 eV per atom and volumes by 1% on average. Its competing phases and elements may have used any of our builds. Put on one zero, their energies agreed within 0.13 meV per atom in nine of ten, but about one magnetic run in fifty ended in another state."}, "notes": ["A learned potential took the relaxation's first steps, and DFT finished it. No distortion of lower symmetry was looked for, except any that an order of spins or orbitals brings, so the crystal may be unstable against one.", "The hull is built from a list of measured and predicted phases of these elements, in the same method. Most of those were relaxed by a learned potential and then loosely by DFT, which in a few left the potential's cell as it was.", "The energies of the metals with a U, and of O₂, F₂ and Cl₂, each have a shift that is fitted to measured formation enthalpies.", "A label such as O1 counts that element's sites, in the structure's order.", "The formation energy is relative to Mn's fitted energy, graphite and O₂'s fitted energy.", "In our tests on oxides of divalent Mn or Ni, the gap in r²SCAN with a U was mostly too narrow, by up to 1.8 eV.", "r²SCAN+U can choose the wrong magnetic order, or give one to a crystal that really has none."], "values": {"formation_energy_eV_per_atom": -1.823, "energy_above_hull_meV_per_atom": 32, "band_gap_eV": 4.28, "gap_is_direct": true, "least_direct_gap_eV": 4.28, "density_g_per_cm3": 3.59, "volume_Å3_per_atom": 10.64, "magnetic_order": "antiferromagnetic", "kind_of_order_is_decided_in_this_method": true, "net_moment_μB_per_formula_unit": 0.0, "dimensions_of_bonding": 3, "is_polar": false, "nearest_neighbours_Å": {"C–O": 1.28, "Mn–O": 2.18}, "neighbours": {"Mn": "6 O (2 at 2.18, 2 at 2.20 and 2 at 2.23 Å) [MnO₆ octahedron, angles 83 to 97°]", "C": "3 O (1 at 1.28 and 2 at 1.29 Å)", "O1": "1 C at 1.28 Å and 2 Mn at 2.23 Å", "O2": "1 C at 1.29 Å and 2 Mn at 2.18 and 2.20 Å"}, "shortest_distances_of_other_pairs_Å": {"Mn–Mn": 3.78}, "lowest_mixture_of_other_formulas": [{"formula": "CO2", "space_group": "Pa-3", "share_of_atoms": 0.5, "formation_energy_eV_per_atom": -1.463, "structure_is_from": "the Materials Project"}, {"formula": "Mn3O4", "space_group": "I4_1/amd", "share_of_atoms": 0.467, "formation_energy_eV_per_atom": -2.061}, {"formula": "C", "share_of_atoms": 0.033}], "energy_above_that_mixture_meV_per_atom": -130}, "measured": ["Measured on MnCO3 (rhombohedral, R-3c): density 3.7 g/cm³ (single crystal).", "Measured on MnCO3 (rhodochrosite, R-3c): density 3.6992 g/cm³ (X-ray).", "Measured on MnCO3 (R-3c): formation enthalpy -892 kJ/mol (298.15 K, Holland-Powell assessment of calorimetry and phase equilibria).", "Measured on MnCO3 (MgCO3 type, R-3c): formation enthalpy -895 kJ/mol (298 K).", "Measured on MnCO3 (rhodochrosite, R-3c): formation enthalpy -888.6 kJ/mol (298.15 K).", "Measured on MnCO3 (R-3c): volume 10.28 Å³/atom (diffraction).", "Measured on MnCO3 (R-3c): volume 10.32 Å³/atom (diffraction).", "Measured on MnCO3 (R-3c): volume 10.29 Å³/atom (295 K, diffraction)."], "structure": {"cell": {"a": 6.133, "b": 7.865, "c": 4.414}, "sites": [["Mn", "4a", 0, 0, 0], ["C", "4c", 0.134, 0.25, 0.4915], ["O", "4c", 0.0456, 0.25, 0.2288], ["O", "8d", 0.1815, 0.1081, 0.6216]], "relaxed_in": "r²SCAN+U (U = 1.7 eV on Mn)", "before_relaxation": {"source": "a calculated one from the Open Quantum Materials Database", "space_group": "Pnma", "cell": {"a": 6.141, "b": 7.945, "c": 4.313}, "sites": [["Mn", "4a", 0, 0, 0], ["C", "4c", 0.1336, 0.25, 0.4891], ["O", "4c", 0.0393, 0.25, 0.2225], ["O", "8d", 0.1833, 0.1082, 0.6207]]}}, "notes_on_the_results": {"notes": ["Through its 6 O, Mn shares corners with 6 Mn (Mn–O–Mn 119 to 124°) and 6 C. Through its 3 O, C shares corners with 6 Mn.", "The crystal lies 32 meV per atom above another structure of this formula, a measured one (COD 2101387) in space group R-3c. That structure has a formation energy of −1.855 eV per atom and 10.3 Å³ per atom, and is listed with 10 atoms in its primitive cell. On its own mesh of k-points, that structure's gap is 4.4 eV in r²SCAN+U (a full calculation may find another magnetic order, and a gap that differs by about 1 eV).", "Occupations of the d shells' natural orbitals, out of 1 for each spin, with U = 1.7 eV on Mn: Mn, majority 1.00 × 3, 0.99, 0.98 and minority 0.08 × 2, 0.03, 0.02, 0.01.", "The band gap is direct, at the zone-boundary point k = (0, 0.5, 0.5). Here k is in the reciprocal axes of the conventional cell."]}, "run_times": {"relaxation_and_ground_state": ["The learned potential PET-OMat, first guess at the structure, which DFT may not use (20 atoms): 13 s on 4 vCPUs (AMD EPYC).", "r²SCAN+U single point, 9 runs (20 atoms, spin-polarised): from 10 s (54 k-points, light settings) to 18 s (48 k-points, light settings) on 4 vCPUs (AMD EPYC), summing to 2.2 min.", "r²SCAN+U single point, 15 runs (spin-polarised): from 6 s (20 atoms, 54 k-points, light settings) to 15 s (20 atoms, 200 k-points) on 16 vCPUs (AMD EPYC), summing to 2.7 min.", "r²SCAN+U relaxation (20 atoms, 54 k-points, spin-polarised, 6 steps): 13 s on 16 vCPUs (AMD EPYC).", "r²SCAN+U single point with band energies, 2 runs (20 atoms, 200 k-points, spin-polarised): 13 s (bands at 5 k-points) and 30 s (bands at 101 k-points) on 16 vCPUs (AMD EPYC).", "Together these used 68 vCPU-minutes."]}}